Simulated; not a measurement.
{"formula": "K2Pt(H2O2)(CN)4", "space_group": "C2/c", "property": "orbital make-up of the electronic states", "method": {"name": "r²SCAN, with Löwdin's projections of the states", "program": "our DFT code", "known_error": "In our tests on 61 crystals, our DFT code and VASP agreed within 0.05 eV on a centre and 1 point on a share nine times in ten, but another choice of orbitals often changes a share by 10 to 60% of itself, and typically moves a centre by 0.1 eV, or by 0.3 for an early metal's d and 0.7 for a metal's p."}, "notes": ["Our DFT code projects the states on free atoms' orbitals, made orthogonal by Löwdin's method, and our own script averages over energy, so counts and shares are approximate.", "A shell's centre is the mean energy of the middle 80% of its filled states, over all its element's atoms, and its marks are the means around their 10% and 90% points. Its count includes its share of the bonds, so a formally empty shell has one too.", "What a shell has below the lowest energy that is counted, as in the 2s bands of N, O and F, is left out, so its count can be short.", "Energies are from the valence-band top, and states are counted down to −12 eV, or −17 for K 3p. A shell may have gaps between its marks, so its centre is a mean and needn't be a level. Weight in a distant band can pull a mark far out, and the centre too.", "The shares of the highest filled and the lowest empty state are means over any states that are degenerate with them. Those within 0.3 eV can differ, since a flatter band nearby can outweigh that state.", "The rest of the states lies in shells that aren't named, such as most elements' outer s, or in no orbital, as between the atoms. Most metals' empty p shells aren't projected on, so their neighbours' counts and shares take in part of that weight.", "These states are calculated without spin–orbit coupling, which would split Pt 5d.", "The remaining notes are on the crystal's structure and ground state.", "In our tests on compounds of Rh, Ir, Pd, Pt or Au with oxygen or a halogen, the gap in r²SCAN was typically 30 to 50% narrower than HSE06's, which may itself be too wide.", "With spin–orbit coupling a gap in r²SCAN is usually too narrow, so it needn't be nearer the real one than the gap without."], "values": {"filled_shells": {"K 3p": {"electrons_per_atom": 6.0, "centre_eV": -12.89, "lower_mark_eV": -12.9, "upper_mark_eV": -12.8}, "Pt 5d": {"electrons_per_atom": 8.5, "centre_eV": -3.64, "lower_mark_eV": -8.2, "upper_mark_eV": -1.6}, "C 2p": {"electrons_per_atom": 2.5, "centre_eV": -4.59, "lower_mark_eV": -8.2, "upper_mark_eV": -3.1}, "O 2p": {"electrons_per_atom": 4.4, "centre_eV": -4.91, "lower_mark_eV": -8.8, "upper_mark_eV": -2.1}, "N 2p": {"electrons_per_atom": 3.6, "centre_eV": -3.81, "lower_mark_eV": -5.6, "upper_mark_eV": -2.3}, "H 1s": {"electrons_per_atom": 0.3, "centre_eV": -7.85, "lower_mark_eV": -9.0, "upper_mark_eV": -3.3}}, "shares_within_0.3_eV_of_the_valence_band_top_percent": {"Pt 5d": 75, "C 2p": 5, "N 2p": 2, "the rest": 18}, "shares_within_0.3_eV_of_the_conduction_band_bottom_percent": {"N 2p": 39, "C 2p": 33, "Pt 5d": 2, "O 2p": 1, "the rest": 25}, "shares_of_the_highest_filled_state_percent": {"Pt 5d": 77, "C 2p": 5, "N 2p": 1, "the rest": 17}, "shares_of_the_lowest_empty_state_percent": {"N 2p": 40, "C 2p": 33, "O 2p": 1, "H 1s": 1, "the rest": 25}}, "structure": {"cell": {"a": 13.403, "b": 11.192, "c": 6.532, "beta": 105.38}, "sites": [["K", "8f", 0.1666, 0.358, 0.1994], ["Pt", "4a", 0, 0, 0], ["C", "8f", 0.0537, 0.1651, 0.5182], ["C", "8f", 0.1429, 0.0634, 0.0742], ["O", "8f", 0.0558, 0.4442, 0.7903], ["N", "8f", 0.0839, 0.2629, 0.5251], ["N", "8f", 0.2267, 0.1014, 0.1172], ["H", "8f", 0.0757, 0.3838, 0.6977]], "relaxed_in": "r²SCAN", "starting_structure": "a calculated one from the Open Quantum Materials Database"}, "ground_state": {"method": "r²SCAN", "program": "our DFT code", "energy_above_hull_meV_per_atom": 330, "magnetic_order": "none"}, "notes_on_the_results": {"notes": ["The highest energy at which K 3p holds most of the states is −12.80 eV, and the next band begins 2.95 eV above that."]}, "run_times": {"this_property": ["Our DFT code, r²SCAN single point with density of states (30 atoms, 36 k-points, 441-point k-mesh for the density of states): 45 s on 16 vCPUs (AMD EPYC)."]}}